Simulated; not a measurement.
{"formula": "Mn2CoSn3", "space_group": "Cmmm", "property": "surface energy and work function", "of": {"face": "(0 0 1)", "termination": "half a plane of Sn, with Mn2CoSn at 2.26 Å beneath it as cut"}, "method": {"name": "r²SCAN on a slab", "program": "dft", "known_error": "In our r²SCAN tests on four faces of Fe and Ni, work functions were 0.25 to 1.0 eV too low, and Fe's mean surface energy matched measurement; other magnets' are untested."}, "notes": ["The slab was started in the crystal's magnetic order, and no other was tried at the face.", "The surface stress is rough: in our test on one face of a metal, it went from 0.8 to 1.9 N/m with the mesh and the thickness.", "The moments are sizes, for each element's outermost atoms, however deep those lie. Each is within a sphere whose radius is about 0.4 of its atom's shortest bond, so a change in that bond at the face changes the value by that alone.", "The cut leaves half of one plane on each side, and a face that ends in a whole plane can have very different values.", "The cut breaks 15.7 Mn–Sn (2.76 Å), 7.8 Co–Sn (2.73 Å) and 3.9 Sn–Sn (3.06 Å) bonds per nm², for the two new faces together.", "The slab is bare and stoichiometric. A learned potential (PET-OMat) chose its cut and starting positions, from which r²SCAN relaxed it. A reconstruction may have been missed, and no other thickness was tried.", "The values leave out spin–orbit coupling.", "The remaining notes are on the crystal's structure and ground state.", "r²SCAN puts the magnetic metals Cr, Fe and Co too low in energy beside many of their compounds, so one that has been made can seem unstable, most of all where that element is among its competing phases. r²SCAN puts grey tin, the reference for Sn, about 0.1 eV per atom too far below white tin, the metal (against the real difference in Mehl et al., arXiv:2010.07168). So a metal's formation energy can be about 0.1 eV too high for each Sn atom, as our fit to measured intermetallics also finds, with a wide scatter. That changes its energy above the hull only where elemental Sn is a competing phase.", "r²SCAN can give a metal moments that are too large, or that the real one lacks, and can choose the wrong order.", "r²SCAN's large moments on Mn made several metals' volumes over 5% too large in our tests."], "values": {"surface_energy_J_per_m2": 0.95, "work_function_eV": 4.58, "tensile_surface_stress_averaged_over_directions_N_per_m": 1.9, "outer_atoms_move_out_from_slab_middle_A": {"Sn": -0.04}, "moment_within_spheres_of_topmost_atoms_μB": {"Mn": {"least": 3.5, "greatest": 3.99}, "Co": 1.51}, "their_moment_within_spheres_in_the_crystal_μB": {"Mn": 3.46, "Co": 1.65}}, "structure": {"cell": {"a": 5.53, "b": 9.229, "c": 4.528}, "sites": [["Mn", "4e", 0.25, 0.25, 0], ["Co", "2a", 0, 0, 0], ["Sn", "2b", 0.5, 0, 0], ["Sn", "4j", 0, 0.1659, 0.5]], "relaxed_in": "r²SCAN", "starting_structure": "a calculated one from the Open Quantum Materials Database", "slab": {"atoms": 36, "thickness_A": 13.6, "surface_cell": {"a": 5.53, "b": 9.23, "gamma": 90.0}}}, "ground_state": {"method": "r²SCAN", "program": "dft", "energy_above_hull_meV_per_atom": 78, "magnetic_order": "ferromagnetic"}, "notes_on_the_results": {"notes": ["Another cut of this face gives 0.86 J/m², as the mean of its two sides."]}, "run_times": {"this_property": ["The learned potential PET-OMat, first guess at the structure, which DFT may not use (6 atoms): 7 s on 4 vCPUs (AMD EPYC).", "The learned potential PET-OMat, screening and relaxations of candidate slabs, 3 runs (at most 96 atoms): from 32 s (1 face) to 2.6 min (12 faces) on 16 vCPUs (AMD EPYC), summing to 3.8 min.", "r²SCAN relaxation in a fixed cell, 5 runs (spin-polarised, cell with vacuum): from 53 s (18 atoms, 49 k-points, 4 steps) to 4.1 min (36 atoms, 28 k-points, 5 steps) on 16 vCPUs (Intel Xeon), summing to 9.1 min.", "r²SCAN relaxation in a fixed cell (36 atoms, 28 k-points, spin-polarised, cell with vacuum, 5 steps): 6 s on one H100 GPU.", "r²SCAN single point, 5 runs (spin-polarised): from 53 s (6 atoms, 1,815 k-points) to 15 min (12 atoms, 900 k-points) on 4 vCPUs, summing to 35 min.", "r²SCAN single point, 7 runs (spin-polarised): from 29 s (12 atoms, 900 k-points) to 3.6 min (18 atoms, 132 k-points, cell with vacuum) on 16 vCPUs, summing to 13 min.", "Together these used 9.2 vCPU-hours and 6 s of an H100.", "These runs were for 6 cuts of its faces together."]}}